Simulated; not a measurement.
{"formula": "Ta3C2", "space_group": "R-3c", "property": "electric field gradients and quadrupole couplings", "method": {"name": "r²SCAN", "program": "dft", "known_error": "In our tests on 74 crystals, 83 quadrupole couplings of various elements lay typically 10% from the measured ones, and within 25% four times in five, though small ones can be far off."}, "notes": ["The gradients are for atoms at rest. Vzz is the tensor's principal value of largest size. A coupling is the size of eQVzz/h, for the isotope's tabulated quadrupole moment Q (Stone, IAEA, INDC(NDS)-0833, 2021).", "Spin–orbit coupling is left out, which can move the gradients at and beside Ta. In our tests it moved some heavy elements' by next to nothing, and Bi's in Bi₂Se₃ by over half."], "caution": "Some of these results are doubtful; see the notes after them.", "structure": {"cell": {"a": 5.448, "c": 14.924}, "sites": [["Ta", "18e", 0.3261, 0, 0.25], ["C", "12c", 0, 0, 0.1598]], "relaxed_in": "r²SCAN", "starting_structure": "a calculated one from the Alexandria database"}, "values": {"sites": {"Ta": {"Vzz_1e21_V_per_m2": 21.3, "asymmetry": 0.74, "Vzz_axis": "at 80° to its shortest bond (to C)", "isotope": "181Ta", "quadrupole_coupling_size_MHz": 1630, "highest_NQR_line_MHz": 329}, "C": {"Vzz_1e21_V_per_m2": 0.21, "asymmetry": 0.0}}}, "ground_state": {"method": "r²SCAN", "program": "dft", "energy_above_hull_meV_per_atom": 61, "magnetic_order": "none"}, "notes_on_the_results": {"notes": ["By Löwdin's projections, Ta's d orbitals hold 3.90 electrons, and dxy + dx²−y² − (dxz + dyz)/2 − dz² is −0.10, with z along the axis of Vzz. These counts move charge from anions to cations, so they compare only between sites with like neighbours, and to about 0.03 electron. A positive imbalance makes Vzz more positive, but uneven p orbitals, which aren't counted, often outweigh it.", "At C, a coarser mesh of k-points may change the gradient by up to a quarter, or by 0.04 × 10²¹ V/m² where it is small.", "The remaining notes are on the crystal's structure and ground state.", "Another structure of this formula, one from Alexandria in space group R-3m, lies 57 meV per atom below the crystal."]}, "run_times": {"this_property": ["r²SCAN single point with electric field gradients, 2 runs (10 atoms): 8 s (12×12×12 k-mesh) and 13 s (15×15×15 k-mesh) on 16 vCPUs (AMD EPYC).", "r²SCAN single point (10 atoms, 9×9×9 k-mesh): 14 s on 4 vCPUs (AMD EPYC).", "Together these used 6.5 vCPU-minutes."]}}